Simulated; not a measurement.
{"material": "HfGe₂ on CdZnTe₂(001)", "family": "semiconductors under one contact", "design": {"semiconductor": "CdZnTe2", "face": "(001)", "contact": "HfGe2"}, "name": "HfGe₂ on CdZnTe₂(001)", "semiconductor": "CdZnTe2", "semiconductor_face": "(001)", "contact": "HfGe2", "contact_structure": "C49", "contact_space_group": "Cmcm", "spin": "none, so any magnetic order is left out", "terminating_element": null, "segregated_element": null, "method": "Periodic cells of alternating semiconductor and contact, each with two interfaces and its own orientation of the contact, which takes the strain. The learned potential PET-MAD chose each cell's endings and arrangement. Our DFT code then relaxed all but the semiconductor's middle in r²SCAN (PAW, 480 eV). A barrier joins r²SCAN's Fermi level to the bulk's HSE06 band edges through the electrostatic potential in that middle, with spin–orbit coupling in the valence edge. It and the interface energy are means of the cell's two interfaces. The interface energy is against the bulk semiconductor and the strained contact, whose strain energy is the learned potential's, at the chemical potentials given, which are in the middle of any range that is left free, and against the pure element for any added atoms. That with no reservoir has each cell at the potentials that favour it least, of those that the two crystals allow with the difference between the two mixed elements held as given. A relaxation has settled once its forces are under 0.12 eV/Å and the next step promises under 0.03 eV, or once they are under 0.35 eV/Å and two steps have gained under 0.03 eV.", "check_against_measurements": {"summary": "The calculated electron barriers were compared with 84 published values, for cleanly laid metals and a few silicides on 16 semiconductors, and their difference between two semiconductors under one contact was 0.42 eV off (root mean square), or 0.38 eV without two partly finished cases. Diamond, SiC, GaN and ZnO were then set aside, as their barriers had been 0.6 to 1.2 eV off in separate checks of changing the contact, and on the other eleven it was 0.30 eV off, against 0.58 eV for predicting none, with barriers that were 0.16 eV too low on average, and nearly 0.4 eV on ZnS, ZnTe and CdTe. The difference between two contacts on one III–V crystal was worse than predicting none, and so was that between two nitrides or other such compounds on Si or Ge. On Ge, counting a later comparison, six of the seven contacts that were calculated under 0.35 eV measure 0.49 to 0.60. The ordered alloys, InAs, GaSb, AlSb, AlP, BP, BAs, BeTe, CdSe, the polar faces of CdS, compound contacts on any of these but Si and Ge, hole barriers, interface energies and the effect of changing the face are unchecked.", "properties": {"electron barrier": {"bar": "missed, with an error in a change of 0.42 eV, against a bar of 0.40 and 1.50 for predicting no change, once two partly finished cases are counted", "least_change_taken_as_resolved": "0.45 eV"}}, "failed": {"a barrier's change between two contacts on one III–V crystal": "an error in a change of 0.22 eV, against a bar of 0.40 and 0.17 for predicting no change", "a barrier's change between two nitrides or other such compounds on Si or Ge": "an error in a change of 0.36 eV, against a bar of 0.40 and 0.26 for predicting no change"}}, "notes": ["with one cell, the barrier is that of the arrangement found, and another search could give a different one", "every interface is clean and at 0 K; the search lets the outer 3 to 4 Å of each crystal mix, which for a reactive metal can take up most or all of the contact, as that may be only 11 Å thick", "the search is short and can miss the lowest arrangement, and the barriers have no image lowering or band bending", "the k-mesh is shifted to leave out the zone's centre, so states at a band's very edge aren't sampled; a negative barrier means that the Fermi level lies in the band, and its size is rough", "VASP supplied the band edges' small steps from the k-mesh to the true extrema, and the spin–orbit shift", "the two mixed elements' chemical potentials differ as the energies of formation of CdTe and ZnTe do, or as nearly as the contact allows", "CdZnTe₂ is an ordered crystal, which stands for the alloy with equal parts", "a parent compound's calculated gap is 0.2 to 0.4 eV too narrow, so this crystal's is probably narrower than the real alloy's"], "caution": "Some of these results are doubtful; see the notes after them.", "electron_barrier_eV": 0.39, "hole_barrier_eV": 1.09, "hse06_band_gap_eV": 1.48, "interface_energy_J_per_m2": 0.61, "interface_energy_with_no_reservoir_J_per_m2": 1.32, "values_are": "means over the cells", "cells_without_a_result": 0, "barrier_standard_error_eV": 0.27, "barrier_standard_error_is": "from the difference between a cell's two interfaces", "chemical_potentials_against_the_elements_eV": {"Cd": -0.56, "Zn": -0.56, "Te": -0.56, "Hf": -0.72, "Ge": -0.36}, "cells": [{"contact_face": "(010)", "contact_strains_percent": [6.6, 5.5], "area_angstrom2": 79.8, "formula": "Cd16Ge48Hf30Te37Zn16", "electron_barrier_eV": 0.39, "hole_barrier_eV": 1.09, "interface_energy_J_per_m2": 0.61, "rough_electron_barriers_at_the_semiconductors_upper_and_lower_faces_from_the_field_in_its_middle_eV": [0.12, 0.65], "k_mesh": [4, 4, 1], "largest_force_eV_per_angstrom": 0.112, "relaxation_settled": true, "thickest_mixed_layer_angstrom": 0.0, "contact_atoms": 78, "contact_atoms_over_3.6_angstrom_from_the_semiconductors": 61, "structure_from_the_learned_potential": {"lattice_angstrom": [[8.936, 0.0, 0.0], [0.0, 8.936, 0.0], [0.76, -2.749, 47.176]], "species": ["Hf", "Hf", "Hf", "Hf", "Hf", "Ge", "Ge", "Ge", "Ge", "Ge", "Ge", "Ge", "Ge", "Ge", "Hf", "Hf", "Hf", "Hf", "Hf", "Te", "Te", "Te", "Te", "Te", "Cd", "Cd", "Cd", "Cd", "Te", "Te", "Te", "Te", "Zn", "Zn", "Zn", "Zn", "Te", "Te", "Te", "Te", "Cd", "Cd", "Cd", "Cd", "Te", "Te", "Te", "Te", "Zn", "Zn", "Zn", "Zn", "Te", "Te", "Te", "Te", "Cd", "Cd", "Cd", "Cd", "Te", "Te", "Te", "Te", "Zn", "Zn", "Zn", "Zn", "Te", "Te", "Te", "Te", "Cd", "Cd", "Cd", "Cd", "Te", "Te", "Te", "Te", "Zn", "Zn", "Zn", "Zn", "Te", "Te", "Te", "Te", "Hf", "Hf", "Hf", "Hf", "Hf", "Ge", "Ge", "Ge", "Ge", "Ge", "Ge", "Ge", "Ge", "Ge", "Hf", "Hf", "Hf", "Hf", "Hf", "Ge", "Ge", "Ge", "Ge", "Ge", "Ge", "Ge", "Ge", "Ge", "Ge", "Hf", "Hf", "Hf", "Hf", "Hf", "Ge", "Ge", "Ge", "Ge", "Ge", "Ge", "Ge", "Ge", "Ge", "Ge", "Hf", "Hf", "Hf", "Hf", "Hf", "Ge", "Ge", "Ge", "Ge", "Ge", "Ge", "Ge", "Ge", "Ge", "Ge"], "cartesian_positions_angstrom": [[0.745, 4.542, -17.979], [4.298, 6.374, -17.974], [7.843, 8.268, -17.977], [2.529, 0.977, -17.931], [6.082, 2.877, -17.929], [8.767, 1.955, -17.304], [1.517, 7.195, -17.288], [7.035, 5.59, -17.252], [5.206, 0.195, -17.217], [3.403, 3.618, -17.188], [3.392, 7.968, -15.63], [5.167, 4.666, -15.565], [7.054, 1.161, -15.436], [1.53, 2.782, -15.418], [0.73, 0.017, -15.305], [6.269, 7.377, -15.264], [2.313, 5.43, -15.23], [7.848, 3.918, -15.222], [4.147, 1.574, -14.973], [8.771, 6.511, -13.973], [2.068, 0.605, -12.822], [5.604, 8.618, -12.75], [6.846, 3.826, -12.593], [3.09, 4.829, -12.583], [2.352, 7.154, -11.144], [6.678, 6.258, -11.099], [2.124, 2.734, -10.952], [6.639, 1.656, -10.9], [0.041, 6.737, -9.442], [4.507, 6.71, -9.281], [8.885, 2.213, -9.253], [4.392, 2.208, -9.271], [0.013, -0.054, -7.837], [-0.007, 4.532, -7.862], [4.468, -0.012, -7.814], [4.471, 4.467, -7.837], [6.702, 8.936, -6.376], [6.702, 4.468, -6.376], [2.234, 0.0, -6.376], [2.234, 4.468, -6.376], [6.702, 6.702, -4.653], [6.702, 2.234, -4.653], [2.234, 6.702, -4.653], [2.234, 2.234, -4.653], [8.936, 6.702, -2.929], [0.0, 2.234, -2.929], [4.468, 6.702, -2.929], [4.468, 2.234, -2.929], [0.0, 0.0, -1.464], [0.0, 4.468, -1.464], [4.468, 0.0, -1.464], [4.468, 4.468, -1.464], [6.702, 8.936, 0.0], [6.702, 4.468, 0.0], [2.234, 0.0, 0.0], [2.234, 4.468, 0.0], [6.702, 6.702, 1.724], [6.702, 2.234, 1.724], [2.234, 6.702, 1.724], [2.234, 2.234, 1.724], [8.936, 6.702, 3.447], [0.0, 2.234, 3.447], [4.468, 6.702, 3.447], [4.468, 2.234, 3.447], [0.0, 0.0, 4.912], [0.0, 4.468, 4.912], [4.468, 0.0, 4.912], [4.468, 4.468, 4.912], [6.702, 8.936, 6.376], [6.702, 4.468, 6.376], [2.234, 0.0, 6.376], [2.234, 4.468, 6.376], [6.658, 6.7, 8.113], [6.678, 2.239, 8.098], [2.268, 6.689, 8.057], [2.344, 2.255, 8.062], [0.082, 1.981, 9.725], [0.034, 6.521, 9.781], [4.408, 6.784, 9.878], [4.472, 2.467, 9.906], [8.487, 4.188, 10.905], [4.451, 0.169, 11.222], [0.093, 8.693, 11.318], [4.285, 4.661, 11.5], [6.742, 0.082, 12.512], [6.789, 4.742, 12.755], [2.303, 0.03, 12.784], [2.624, 4.507, 13.655], [1.586, 1.819, 15.142], [3.186, 7.21, 15.16], [8.461, 5.357, 15.181], [5.149, 3.717, 15.177], [6.857, 0.086, 15.264], [7.858, 2.662, 15.292], [0.496, 7.991, 15.387], [4.251, 1.042, 15.409], [5.845, 6.413, 15.471], [0.71, 3.67, 17.019], [4.034, 5.385, 17.084], [2.375, 0.061, 17.156], [5.969, 1.884, 17.254], [7.725, 7.21, 17.283], [6.848, 4.537, 17.861], [1.462, 6.326, 17.867], [3.289, 2.724, 17.877], [8.661, 0.973, 17.885], [5.028, 8.114, 17.902], [3.266, 7.204, 19.959], [6.843, 0.071, 19.971], [5.055, 3.654, 19.955], [1.479, 1.86, 19.956], [8.63, 5.415, 19.956], [5.945, 6.326, 19.987], [0.594, 8.112, 19.982], [7.75, 2.752, 19.974], [4.159, 0.966, 19.995], [2.38, 4.538, 19.963], [4.156, 5.424, 22.102], [7.738, 7.21, 22.098], [5.962, 1.867, 22.099], [2.372, 0.062, 22.117], [0.594, 3.64, 22.104], [5.059, 8.109, 22.7], [8.636, 0.963, 22.704], [6.846, 4.539, 22.709], [3.275, 2.744, 22.706], [1.481, 6.316, 22.705], [3.274, 7.211, 24.392], [6.846, 0.076, 24.386], [5.057, 3.646, 24.394], [1.485, 1.858, 24.397], [8.632, 5.437, 24.399], [4.17, 0.949, 24.986], [7.737, 2.76, 24.999], [5.95, 6.337, 24.991], [2.375, 4.531, 25.002], [0.592, 8.115, 24.994], [2.388, 0.053, 27.105], [5.951, 1.857, 27.112], [4.172, 5.416, 27.115], [0.588, 3.647, 27.133], [7.726, 7.247, 27.107], [5.062, 8.112, 27.15], [8.623, 0.979, 27.128], [6.847, 4.547, 27.132], [3.28, 2.735, 27.129], [1.503, 6.323, 27.129]]}, "structure_relaxed_in_r2scan": {"lattice_angstrom": [[8.936, 0.0, 0.0], [0.0, 8.936, 0.0], [0.737, -2.767, 47.197]], "species": ["Hf", "Hf", "Hf", "Hf", "Hf", "Ge", "Ge", "Ge", "Ge", "Ge", "Ge", "Ge", "Ge", "Ge", "Hf", "Hf", "Hf", "Hf", "Hf", "Te", "Te", "Te", "Te", "Te", "Cd", "Cd", "Cd", "Cd", "Te", "Te", "Te", "Te", "Zn", "Zn", "Zn", "Zn", "Te", "Te", "Te", "Te", "Cd", "Cd", "Cd", "Cd", "Te", "Te", "Te", "Te", "Zn", "Zn", "Zn", "Zn", "Te", "Te", "Te", "Te", "Cd", "Cd", "Cd", "Cd", "Te", "Te", "Te", "Te", "Zn", "Zn", "Zn", "Zn", "Te", "Te", "Te", "Te", "Cd", "Cd", "Cd", "Cd", "Te", "Te", "Te", "Te", "Zn", "Zn", "Zn", "Zn", "Te", "Te", "Te", "Te", "Hf", "Hf", "Hf", "Hf", "Hf", "Ge", "Ge", "Ge", "Ge", "Ge", "Ge", "Ge", "Ge", "Ge", "Hf", "Hf", "Hf", "Hf", "Hf", "Ge", "Ge", "Ge", "Ge", "Ge", "Ge", "Ge", "Ge", "Ge", "Ge", "Hf", "Hf", "Hf", "Hf", "Hf", "Ge", "Ge", "Ge", "Ge", "Ge", "Ge", "Ge", "Ge", "Ge", "Ge", "Hf", "Hf", "Hf", "Hf", "Hf", "Ge", "Ge", "Ge", "Ge", "Ge", "Ge", "Ge", "Ge", "Ge", "Ge"], "cartesian_positions_angstrom": [[0.756, 4.559, -18.005], [4.326, 6.401, -18.001], [7.866, 8.29, -18.013], [2.561, 1.043, -17.928], [6.092, 2.858, -17.955], [8.771, 1.966, -17.338], [1.551, 7.236, -17.295], [7.051, 5.574, -17.239], [5.243, 0.192, -17.281], [3.402, 3.689, -17.254], [3.399, 8.0, -15.62], [5.176, 4.634, -15.563], [7.03, 1.111, -15.441], [1.525, 2.826, -15.452], [0.714, 0.043, -15.298], [6.242, 7.35, -15.264], [2.359, 5.462, -15.221], [7.834, 3.86, -15.206], [4.121, 1.627, -15.004], [8.787, 6.505, -14.004], [2.028, 0.619, -12.819], [5.6, 8.564, -12.721], [6.97, 3.814, -12.549], [3.138, 4.791, -12.585], [2.354, 7.147, -11.185], [6.652, 6.271, -11.1], [2.082, 2.75, -10.956], [6.599, 1.62, -10.912], [0.041, 6.717, -9.452], [4.48, 6.709, -9.268], [8.856, 2.197, -9.253], [4.369, 2.208, -9.272], [0.013, -0.069, -7.85], [-0.01, 4.518, -7.874], [4.467, -0.009, -7.818], [4.467, 4.461, -7.843], [6.702, 8.936, -6.376], [6.702, 4.468, -6.376], [2.234, 0.0, -6.376], [2.234, 4.468, -6.376], [6.702, 6.702, -4.653], [6.702, 2.234, -4.653], [2.234, 6.702, -4.653], [2.234, 2.234, -4.653], [8.936, 6.702, -2.929], [0.0, 2.234, -2.929], [4.468, 6.702, -2.929], [4.468, 2.234, -2.929], [0.0, 0.0, -1.464], [0.0, 4.468, -1.464], [4.468, 0.0, -1.464], [4.468, 4.468, -1.464], [6.702, 8.936, 0.0], [6.702, 4.468, 0.0], [2.234, 0.0, 0.0], [2.234, 4.468, 0.0], [6.702, 6.702, 1.724], [6.702, 2.234, 1.724], [2.234, 6.702, 1.724], [2.234, 2.234, 1.724], [8.936, 6.702, 3.447], [0.0, 2.234, 3.447], [4.468, 6.702, 3.447], [4.468, 2.234, 3.447], [0.0, 0.0, 4.912], [0.0, 4.468, 4.912], [4.468, 0.0, 4.912], [4.468, 4.468, 4.912], [6.702, 8.936, 6.376], [6.702, 4.468, 6.376], [2.234, 0.0, 6.376], [2.234, 4.468, 6.376], [6.667, 6.696, 8.123], [6.688, 2.24, 8.11], [2.257, 6.691, 8.068], [2.337, 2.256, 8.069], [0.081, 1.977, 9.734], [0.029, 6.504, 9.796], [4.414, 6.79, 9.858], [4.472, 2.468, 9.886], [8.504, 4.165, 10.946], [4.436, 0.172, 11.215], [0.074, 8.678, 11.335], [4.294, 4.671, 11.494], [6.722, 0.138, 12.505], [6.773, 4.735, 12.755], [2.293, 0.02, 12.775], [2.626, 4.528, 13.623], [1.534, 1.777, 15.119], [3.221, 7.236, 15.132], [8.446, 5.396, 15.142], [5.14, 3.691, 15.124], [6.86, 0.077, 15.245], [7.845, 2.686, 15.343], [0.524, 7.985, 15.405], [4.221, 1.058, 15.432], [5.846, 6.391, 15.506], [0.73, 3.706, 16.996], [4.033, 5.346, 17.088], [2.382, 0.055, 17.22], [5.94, 1.869, 17.3], [7.75, 7.215, 17.338], [6.85, 4.54, 17.868], [1.486, 6.329, 17.902], [3.28, 2.704, 17.912], [8.642, 0.965, 17.887], [5.042, 8.135, 17.903], [3.286, 7.207, 19.966], [6.843, 0.072, 19.991], [5.057, 3.656, 19.968], [1.466, 1.866, 19.961], [8.644, 5.407, 19.97], [5.96, 6.313, 19.986], [0.605, 8.097, 19.998], [7.739, 2.75, 19.985], [4.148, 0.975, 20.015], [2.377, 4.531, 19.981], [4.181, 5.435, 22.086], [7.748, 7.205, 22.076], [5.942, 1.858, 22.085], [2.364, 0.069, 22.086], [0.581, 3.638, 22.097], [5.059, 8.113, 22.667], [8.63, 0.958, 22.669], [6.848, 4.533, 22.676], [3.266, 2.754, 22.672], [1.485, 6.316, 22.666], [3.276, 7.222, 24.434], [6.848, 0.071, 24.432], [5.057, 3.645, 24.437], [1.479, 1.859, 24.442], [8.637, 5.435, 24.443], [4.161, 0.958, 25.024], [7.732, 2.739, 25.027], [5.954, 6.337, 25.021], [2.388, 4.548, 25.033], [0.601, 8.116, 25.028], [2.378, 0.074, 27.11], [5.945, 1.862, 27.118], [4.178, 5.424, 27.125], [0.586, 3.651, 27.141], [7.726, 7.25, 27.103], [5.06, 8.11, 27.149], [8.608, 0.976, 27.138], [6.839, 4.545, 27.139], [3.274, 2.744, 27.137], [1.508, 6.322, 27.143]]}}], "notes_on_the_results": {"notes": ["in cell 1 the two interfaces together are rich in the semiconductor's anions, as the search could choose among a face's endings and add atoms; a real contact with fewer to draw on could have another barrier", "at electron barriers under 0.16 eV the Fermi level is inside r²SCAN's own conduction band, whose electrons may hold the barrier up", "the search could add or remove atoms at the chemical potentials given, as if from a reservoir, and the interface energy includes what that gained; had the two crystals been their only source, with pure elements left over or the alloy's proportions shifted, the same cells would give 1.32 J/m², or less if those elements reacted in turn", "along (001) this ordered alloy is a stack of pure planes, and the search tried only three of each face's four endings, so which parent compound's layer meets the contact, and a surplus of up to a plane, may come from that limit or from only a slight preference"]}, "run_times": ["structure search with the learned potential PET-MAD, 2 runs (147 to 163 atoms): 778 to 960 s each on 16 vCPUs (AMD EPYC).", "r²SCAN relaxation in our DFT code (147 atoms): 354 s on 16 vCPUs (Intel Xeon).", "r²SCAN single point in our DFT code (147 atoms): 1,165 s on 60 vCPUs (Intel Xeon)."]}